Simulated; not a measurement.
{"formula": "La6Co2Cu", "space_group": "Immm", "property": "relaxed structure and formation energy", "method": {"name": "r²SCAN", "program": "dft", "known_error": "On alloys and other crystals with few anions or none in our tests, it missed measured formation enthalpies by 0.05 eV per atom and volumes by 1.5% on average. Its competing phases and elements may have used any of our builds. Put on one zero, their energies agreed within 0.13 meV per atom in nine of ten, but about one magnetic run in fifty ended in another state."}, "notes": ["A learned potential took the relaxation's first steps, and DFT finished it. No distortion of lower symmetry was looked for, except any that an order of spins or orbitals brings, so the crystal may be unstable against one.", "The hull is built from a list of measured and predicted phases of these elements, in the same method. Most of those were relaxed by a learned potential and then loosely by DFT, which in a few left the potential's cell as it was.", "In our tests the cohesive energies of 22 transition metals missed by 0.4 eV per atom on average, and a compound carries its elements' errors in proportion.", "The states at the Fermi level are averaged over about 0.1 eV.", "A label such as La1 counts that element's sites, in the structure's order.", "The formation energy is relative to double hcp La, ferromagnetic fcc Co (lower in r²SCAN than its usual form) and fcc Cu.", "Our list of phases has no other structure of this formula, so none was compared.", "r²SCAN puts the magnetic metals Cr, Fe and Co too low in energy beside many of their compounds, so one that has been made can seem unstable, most of all where that element is among its competing phases. In our tests, the formation energies of CoSb, Co₂P, Zr₂Co, HfCo₂, FeGe, FeSi and Cr₃Si lay about 0.1 to 0.2 eV per atom above measured ones, but those of Pt's alloys with Cr or Fe (CrPt₃, FePt, FePt₃ and Fe₃Pt) lay about as far below."], "values": {"formation_energy_eV_per_atom": -0.027, "energy_above_hull_meV_per_atom": 52, "cohesive_energy_eV_per_atom": 4.13, "band_gap_eV": 0.0, "states_at_fermi_level_per_eV_per_atom": 0.79, "unenhanced_sommerfeld_coefficient_mJ_per_K2_per_mol_of_atoms": 1.86, "density_g_per_cm3": 6.82, "volume_Å3_per_atom": 27.45, "magnetic_order": "none", "dimensions_of_bonding": 3, "is_polar": false, "nearest_neighbours_Å": {"La–Co": 2.51, "La–Cu": 2.96}, "neighbours": {"La1": "2 Co at 2.51 and 3.44 Å, 2 Cu at 2.96 and 3.67 Å and 8 La at 3.58 to 3.78 Å", "La2": "3 Co (1 at 2.70 and 2 at 3.06 Å), 1 Cu at 3.32 Å and 10 La at 3.44 to 3.91 Å", "La3": "3 Co (2 at 2.91 and 1 at 3.27 Å, the nearest two 62° apart), 2 Cu at 3.35 and 3.80 Å and 10 La at 3.49 to 3.91 Å", "Co1": "8 La (2 at 2.51, 4 at 3.06 and 2 at 3.27 Å, the nearest two 118° apart) and 1 Cu at 3.32 Å", "Co2": "8 La (2 at 2.70, 4 at 2.91 and 2 at 3.44 Å) and 1 Co at 2.98 Å", "Cu1": "12 La (4 at 3.32, 4 at 3.67 and 4 at 3.80 Å) [icosahedron]", "Cu2": "8 La (4 at 2.96 and 4 at 3.35 Å) and 2 Co at 3.32 Å"}, "lowest_mixture_of_other_formulas": [{"formula": "La4Co", "space_group": "I4_1/amd", "share_of_atoms": 0.556, "formation_energy_eV_per_atom": -0.05, "structure_is_from": "Alexandria"}, {"formula": "LaCo", "space_group": "P6_3/mmc", "share_of_atoms": 0.222, "formation_energy_eV_per_atom": -0.07, "structure_is_from": "our own calculations"}, {"formula": "LaCu", "space_group": "Pnma", "share_of_atoms": 0.222, "formation_energy_eV_per_atom": -0.162, "structure_is_from": "the Materials Project"}], "energy_above_that_mixture_meV_per_atom": 52}, "structure": {"cell": {"a": 9.307, "b": 10.183, "c": 10.425}, "sites": [["La", "8l", 0, 0.3006, 0.2067], ["La", "8m", 0.1945, 0, 0.1649], ["La", "8n", 0.3078, 0.3288, 0], ["Co", "4g", 0, 0.1735, 0], ["Co", "4i", 0, 0, 0.3572], ["Cu", "2b", 0, 0.5, 0.5], ["Cu", "2d", 0.5, 0, 0.5]], "relaxed_in": "r²SCAN", "before_relaxation": {"source": "a calculated one from the Alexandria database", "space_group": "Immm", "cell": {"a": 9.373, "b": 10.115, "c": 10.483}, "sites": [["La", "8l", 0, 0.3019, 0.2117], ["La", "8m", 0.1938, 0, 0.166], ["La", "8n", 0.3038, 0.3277, 0], ["Co", "4g", 0, 0.1667, 0], ["Co", "4i", 0, 0, 0.3596], ["Cu", "2b", 0, 0.5, 0.5], ["Cu", "2d", 0.5, 0, 0.5]]}}, "notes_on_the_results": {"notes": ["The relaxed crystal is itself among the listed phases, one from Alexandria.", "No lower state came from starting with parallel or opposed spins."]}, "run_times": {"relaxation_and_ground_state": ["The learned potential PET-OMat, first guess at the structure, which DFT may not use (18 atoms): 11 s on 4 vCPUs (AMD EPYC).", "r²SCAN single point, 2 runs (18 atoms): 52 s (96 k-points, light settings) and 1.9 min (3×3×3 k-mesh, spin-polarised) on 4 vCPUs (Intel Xeon).", "r²SCAN single point, 8 runs: from 19 s (18 atoms, 192 k-points) to 2.8 min (36 atoms, 48 k-points, spin-polarised, light settings) on 16 vCPUs, summing to 9.1 min.", "r²SCAN relaxation (18 atoms, 96 k-points, 7 steps): 23 s on 16 vCPUs (AMD EPYC).", "r²SCAN single point with band energies (18 atoms, 96 k-points, bands at 107 k-points): 81 s on 16 vCPUs (Intel Xeon).", "Together these used 3.1 vCPU-hours."]}}